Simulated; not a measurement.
{"formula": "LiInThCl6", "space_group": "P-31c", "property": "effective masses", "method": {"name": "r²SCAN+rVV10 without spin–orbit coupling or phonons, as the bare bands' conductivity masses, averaged over each edge's carriers at 300 K", "program": "The DFT code and BoltzTraP2 26.3.1"}, "notes": ["A carrier's mass is the harmonic mean over directions.", "The distance to the next band is the least at one k-point, among the states within 0.1 eV of the edge.", "A density-of-states mass gives the effective density of states at 300 K, and can lie under the conductivity mass where a band isn't parabolic.", "Values are capped at 50 mₑ. A heavier mass is only rough, and the interpolation's noise can make it far too light.", "In reality an actinide's 5f bands are much changed by spin–orbit coupling and by correlation, which are left out, so the figures for any edge that is made of them are only a rough guide.", "The remaining notes are on the crystal's structure and ground state.", "The gap of a halide in r²SCAN+rVV10 is typically 25 to 35% too narrow, by our tests."], "caution": "Some of these results are doubtful; see the notes after them.", "structure": {"cell": {"a": 6.823, "c": 13.397}, "sites": [["Li", "2c", "1/3", "2/3", 0.25], ["In", "2b", 0, 0, 0], ["Th", "2d", "2/3", "1/3", 0.25], ["Cl", "12i", 0.0123, 0.3767, 0.1369]], "relaxed_in": "r²SCAN+rVV10", "starting_structure": "a calculated one from the Alexandria database"}, "values": {"electron_mass_mₑ": "over 50", "electron_masses_by_direction_mₑ": {"in the ab plane": "over 50", "along c": "over 50"}, "electron_density_of_states_mass_mₑ": 25, "effective_density_of_conduction_states_at_300_K_per_cm3": 3.2e+21, "conduction_bottom_at": "Γ", "distance_to_the_next_conduction_band_eV": 0.0, "hole_mass_mₑ": 1.1, "hole_masses_by_direction_mₑ": {"in the ab plane": 1.4, "along c": 0.75}, "hole_density_of_states_mass_mₑ": 1.1, "effective_density_of_valence_states_at_300_K_per_cm3": 2.7e+19, "valence_top_at": "Γ", "distance_to_the_next_valence_band_eV": 0.38}, "ground_state": {"method": "r²SCAN+rVV10", "program": "dft", "energy_above_hull_meV_per_atom": 63, "magnetic_order": "none"}, "notes_on_the_results": {"notes": ["Electrons, whose edge lies at Γ: 210 mₑ in the ab plane and 87 along c, with a harmonic mean of 140. Their density-of-states mass, with all bands and valleys, is 25.4 mₑ. At the edge's own wavevector, the next band lies 0.05 eV higher. Among the states within 0.1 eV of the edge, that vertical distance falls to zero.", "HSE06 puts the conduction bottom at M, so the electrons' masses may differ from these."], "on_the_method": {"known_error": "We have no test on bands as narrow as its electrons', whose masses depend strongly on the functional, and whose real carriers often hop as small polarons."}}, "run_times": {"this_property": ["r²SCAN+rVV10 single point with band energies, 6 runs (18 atoms, 32 k-points): from 9 s (bands at 17 k-points) to 30 s (bands at 320 k-points) on 16 vCPUs (AMD EPYC), summing to 1.8 min.", "BoltzTraP2, band interpolation and Boltzmann transport (18 atoms, 16 bands, 206 irreducible k-points): 10 s on 4 vCPUs (AMD EPYC).", "Together these used 29 vCPU-minutes."]}}